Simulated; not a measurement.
{"formula": "MnAl", "space_group": "Pmma", "property": "electric field gradients and quadrupole couplings", "method": {"name": "r²SCAN", "program": "dft", "known_error": "In our tests on 74 crystals, none a known magnet or with a U, 83 quadrupole couplings lay typically 10% from the measured ones, but small ones can be far off, and in four salts with nearly degenerate d orbitals Fe's Mössbauer splittings were mostly 1.6 to 3 times too large."}, "notes": ["The gradients are for atoms at rest. Vzz is the tensor's principal value of largest size. A coupling is the size of eQVzz/h, for the isotope's tabulated quadrupole moment Q (Stone, IAEA, INDC(NDS)-0833, 2021).", "The gradients are those of the magnetic state, whose order, uneven filling of the orbitals or slight distortion can give a site a gradient or an asymmetry that the structure's symmetry forbids. Where it makes a site's atoms differ, the largest is given. An NQR line leaves out the hyperfine field of that order, which would split it.", "The remaining notes are on the crystal's structure and ground state.", "r²SCAN can give a metal moments that are too large, or that the real one lacks, and can choose the wrong order.", "r²SCAN's large moments on Mn made several metals' volumes over 5% too large in our tests."], "caution": "Some of these results are doubtful; see the notes after them.", "structure": {"cell": {"a": 4.36, "b": 2.838, "c": 4.546}, "sites": [["Mn", "2e", 0.25, 0, 0.1928], ["Al", "2f", 0.25, 0.5, 0.6932]], "relaxed_in": "r²SCAN", "starting_structure": "a calculated one from the Open Quantum Materials Database"}, "values": {"sites": {"Mn": {"Vzz_1e21_V_per_m2": -1.53, "asymmetry": 0.32, "isotope": "55Mn", "quadrupole_coupling_size_MHz": 12.2, "highest_NQR_line_MHz": 3.59}, "Al": {"Vzz_1e21_V_per_m2": 0.33, "asymmetry": 0.9, "Vzz_axis": "along b (towards a neighbouring Al)", "isotope": "27Al", "quadrupole_coupling_size_MHz": 1.16, "highest_NQR_line_MHz": 0.311}}}, "ground_state": {"method": "r²SCAN", "program": "dft", "energy_above_hull_meV_per_atom": 32, "magnetic_order": "antiferromagnetic"}, "notes_on_the_results": {"notes": ["By Löwdin's projections, Al's p orbital along the axis of Vzz holds 0.83 electrons, and the two across it 0.88 each on average. These counts move charge from anions to cations, so they compare only between sites with like neighbours, and to about 0.03 electron. In our tests an imbalance of under 0.2 electron followed the gradient poorly.", "At Mn, a coarser mesh of k-points may change the gradient by up to a quarter, or by 0.04 × 10²¹ V/m² where it is small.", "Where the asymmetry is near 1, Vzz's sign and axis say little.", "The remaining notes are on the crystal's structure and ground state.", "The crystal lies 32 meV per atom above another structure of this formula, one from the Materials Project in space group P4/mmm."]}, "run_times": {"this_property": ["r²SCAN single point with electric field gradients, 2 runs (8 atoms, spin-polarised): 18 s (1,600 k-points) and 35 s (3,528 k-points) on 16 vCPUs (AMD EPYC).", "r²SCAN single point (8 atoms, 768 k-points, spin-polarised): 15 s on 16 vCPUs (AMD EPYC).", "Together these used 18 vCPU-minutes."]}}